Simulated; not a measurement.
{"formula": "WNi6Cu", "space_group": "P4/mmm", "property": "electric field gradients and quadrupole couplings", "method": {"name": "r²SCAN", "program": "our DFT code", "known_error": "In our tests on 74 crystals, none a known magnet or with a U, 83 quadrupole couplings lay typically 10% from the measured ones, but small ones can be far off, and in four salts with nearly degenerate d orbitals Fe's Mössbauer splittings were mostly 1.6 to 3 times too large."}, "notes": ["The gradients are for atoms at rest. Vzz is the tensor's principal value of largest size. A coupling is the size of eQVzz/h, for the isotope's tabulated quadrupole moment Q (Stone, IAEA, INDC(NDS)-0833, 2021). A site's number counts its element's sites in the structure's order.", "Spin–orbit coupling is left out, which can move the gradients at and beside W. In our tests it moved some heavy elements' by next to nothing, and Bi's in Bi₂Se₃ by over half.", "We haven't compared a gradient at W with measurement, so the known error doesn't cover it.", "The gradients are those of the magnetic state, whose order, uneven filling of the orbitals or slight distortion can give a site a gradient or an asymmetry that the structure's symmetry forbids. Where it makes a site's atoms differ, the largest is given. An NQR line leaves out the hyperfine field of that order, which would split it."], "caution": "Some of these results are doubtful; see the notes after them.", "structure": {"cell": {"a": 3.573, "c": 6.972}, "sites": [["W", "1a", 0, 0, 0], ["Ni", "1c", 0.5, 0.5, 0], ["Ni", "1d", 0.5, 0.5, 0.5], ["Ni", "4i", 0, 0.5, 0.251], ["Cu", "1b", 0, 0, 0.5]], "relaxed_in": "r²SCAN", "starting_structure": "a calculated one from the Alexandria database"}, "values": {"sites": {"W": {"Vzz_1e21_V_per_m2": 0.94, "asymmetry": 0.0}, "Ni1": {"Vzz_1e21_V_per_m2": -3.45, "asymmetry": 0.0, "isotope": "61Ni", "quadrupole_coupling_size_MHz": 13.5, "highest_NQR_line_MHz": 6.75}, "Ni2": {"Vzz_1e21_V_per_m2": 0.34, "asymmetry": 0.0, "isotope": "61Ni", "quadrupole_coupling_size_MHz": 1.35, "highest_NQR_line_MHz": 0.675}, "Ni3": {"Vzz_1e21_V_per_m2": -2.11, "asymmetry": 0.02, "isotope": "61Ni", "quadrupole_coupling_size_MHz": 8.27, "highest_NQR_line_MHz": 4.13}, "Cu": {"Vzz_1e21_V_per_m2": 0.88, "asymmetry": 0.0, "Vzz_axis": "along c", "isotope": "63Cu", "quadrupole_coupling_size_MHz": 4.68, "highest_NQR_line_MHz": 2.34}}}, "ground_state": {"method": "r²SCAN", "program": "our DFT code", "energy_above_hull_meV_per_atom": 12, "magnetic_order": "ferromagnetic"}, "notes_on_the_results": {"notes": ["By Löwdin's projections, Cu's d orbitals hold 9.77 electrons, and dxy + dx²−y² − (dxz + dyz)/2 − dz² is 0.00, with z along the axis of Vzz. These counts move charge from anions to cations, so they compare only between sites with like neighbours, and to about 0.03 electron. A positive imbalance makes Vzz more positive, but uneven p orbitals, which aren't counted, often outweigh it.", "The gradient at Ni1, Ni2 and Ni3 is less sure than the known error says. In our repeats of gradients over 0.3 × 10²¹ V/m² that passed our other checks, our DFT code's and VASP's sizes differed by over a quarter at 17 of 48 sites of Ni and 12 of 44 of Ir, against 4% of all others.", "At W, Ni1, Ni2 and Ni3, a coarser mesh of k-points may change the gradient by up to a quarter, or by 0.04 × 10²¹ V/m² where it is small.", "The remaining notes are on the crystal's structure and ground state.", "DFT often gives a metal weak moments that the real one lacks, so this one's may not be real."]}, "run_times": {"this_property": ["Our DFT code, r²SCAN single point with electric field gradients, 2 runs (8 atoms, spin-polarised): 52 s (2,028 k-points) and 97 s (4,536 k-points) on 16 vCPUs (AMD EPYC).", "Our DFT code, r²SCAN single point (8 atoms, 968 k-points, spin-polarised): 2.0 min on 4 vCPUs (AMD EPYC).", "Together these used 48 vCPU-minutes."]}}